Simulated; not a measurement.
{"formula": "Cs2CaZn3F12", "space_group": "R-3m", "property": "magnetic ordering temperature, exchange couplings and magnons", "method": {"name": "r²SCAN linear response, with a classical Monte Carlo", "program": "The DFT code and UppASD 6.0.2", "known_error": "Our tests had too few crystals with such spins to give its error, but a weak ferromagnet's temperature can be over ten times too high."}, "notes": ["These values belong to the calculated collinear order, which may well not be the real one, and another order would have others.", "The spins are turned slightly, with all the electrons free to relax, and the energy is mapped on E = −Σ J e·e over pairs of unit vectors, so a positive J favours parallel spins.", "The response is on a k-mesh of 343 points, with 192 empty bands and a smearing of 0.1 eV.", "The Curie–Weiss temperature is much rougher than an ordering temperature, and can have the wrong sign where couplings compete.", "An element's sites are numbered as they come in the structure.", "The remaining notes are on the crystal's structure and ground state.", "Without a U, r²SCAN can turn an insulating oxide or halide with moments into a metal.", "r²SCAN can give a metal moments that are too large, or that the real one lacks, and can choose the wrong order."], "caution": "Some of these results are doubtful; see the notes after them.", "values": {"curie_temperature_K": null}, "structure": {"cell": {"a": 7.465, "c": 18.015}, "sites": [["Cs", "6c", 0, 0, 0.3856], ["Ca", "3a", 0, 0, 0], ["Zn", "9d", 0.5, 0, 0.5], ["F", "18h", 0.1281, 0.8719, 0.173], ["F", "18h", 0.1525, 0.8475, 0.9391]], "relaxed_in": "r²SCAN", "starting_structure": "a calculated one from the Alexandria database"}, "ground_state": {"method": "r²SCAN", "program": "dft", "energy_above_hull_meV_per_atom": 24, "magnetic_order": "ferromagnetic", "kind_of_order_is_decided_in_this_method": false}, "notes_on_the_results": {"notes": ["None of the figures below is given as a value, since its spins lie on molecules or small clusters, whose atoms turn together, and the model takes each atom for a spin of its own.", "An oxide or a halide without a gap is often a false metal, whose couplings can be far from the real crystal's.", "In this calculation it is a metal. Its spins are Zn 0.50 and F1 0.08 μB, with what they induce around them. The moment on F2 (0.10 μB) counts as induced, and not as a spin.", "The chief couplings in meV, each with the first atom's number of such neighbours: Zn–F1 +27.3 (4 at 1.96 Å), −2.0 (2 at 3.81 Å), +0.49 (4 at 4.58 Å); F1–F1 −0.46 (2 at 2.66 Å), −3.4 (2 at 2.87 Å), +7.8 (2 at 3.91 Å); Zn–Zn +6.7 (4 at 3.73 Å), +0.5 (4 at 6.38 Å).", "All of one atom's couplings add up to: Zn +137, F1 +60.8 meV. The model fades them out between 7 and 14 Å, and each sum is of the faded ones, though the chief couplings are given whole.", "In the model this order is stable against every small turn, so no spiral, canting or other order lies lower.", "In a classical Monte Carlo (UppASD) it orders at 169 K, against 367 K in mean field. In one direction its order has next to no stiffness, since its layers or chains are hardly coupled or since couplings cancel, and a lone layer or chain of such spins never quite orders. So the Monte Carlo's figure is only an estimate: the temperature at which the order spreads across the finite sample that was simulated, or across one of its layers. Whether and where the real crystal orders would depend on its anisotropy and on quantum fluctuations, which are left out. The Curie–Weiss temperature is +239 K.", "Magnons, by UppASD's linear spin-wave theory without anisotropy: their band is 1940 meV wide, and the stiffness D of ħω = Dq² is 509 meV Å², the geometric mean of three principal values that run from 140 to 960. That is an exchange stiffness A of 1.4 pJ/m. The higher magnons would be broadened by the electrons' spin flips. The model holds these small moments at a fixed size, so its magnons may be far off.", "The remaining notes are on the crystal's structure and ground state.", "The magnetic order is undecided, since the lowest states are too close to rank with confidence.", "The ground state's Fermi level lies about 0.5 eV below a gap of about 5.8 eV, with 2 holes between them for every 18 atoms."]}, "run_times": {"this_property": ["r²SCAN single point (18 atoms, 4×4×4 k-mesh, spin-polarised, light settings): 21 s on 4 vCPUs (Intel Xeon).", "r²SCAN single point with exchange couplings (18 atoms, 7×7×7 k-mesh, spin-polarised): 22 min on 16 vCPUs (AMD EPYC).", "UppASD, classical Heisenberg Monte Carlo temperature scan with the model's ground state and spin waves (9 spins and 1,629 couplings per cell, supercells of some thousands of spins): 27 s on 16 vCPUs (AMD EPYC).", "Together these used 6.1 vCPU-hours."]}}